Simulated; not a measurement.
{"formula": "Al2Sn(BO3)2F2", "space_group": "I4_1/amd", "property": "point defect", "of": {"defect": "Cr on Al's site"}, "method": {"name": "r²SCAN supercell at one k-point, searched from several starting structures in PBEsol, corrected for its size, and set against HSE06's band edges", "program": "VASP 6.6.1, with our DFT code for the band edges and the permittivity, and pydefect 0.10.1 for the correction", "known_error": "Twenty-nine levels of Ti to Cu, nearly all in tetrahedral semiconductors, were 0.2 eV from measured ones on average, but both in gaps of over 3.5 eV were 0.8 too high; formation energies were 0.5 eV off for Schottky and Frenkel pairs, nearly all in halides, and a like calculation of neutral oxygen vacancies was 0.8 eV off."}, "notes": ["Charges from +3 to −3 were calculated, in a supercell of 52 atoms whose images lie 9.8 Å apart. There, at one mean-value k-point, away from Γ, VASP relaxed 38 defect structures with PBEsol, and then, with r²SCAN, the best at each charge that the defect held. A relaxation stops, often at its first step in the second functional, once it is predicted to gain under 4 meV more in the first or 8 meV in the second, and that gain is counted. One that runs out of steps may have up to 50 meV left. The size correction (after Kumagai and Oba) uses a static permittivity of 4.4 to 6.1 by axis.", "The band edges are HSE06's, by our DFT code, 5.3 eV apart. Aligned by the mean electrostatic potential, HSE06's valence-band top lies 0.44 eV below r²SCAN's, and its conduction-band bottom 0.20 eV above r²SCAN's, whose gap is 4.68 eV with the supercell's settings. These values leave out spin–orbit coupling, which narrows the ground state's gap by 0.02 eV. Unless it is said below, a deep level stays put while those edges move, so its depth changes by that edge's shift.", "Only the nearest neighbours are listed, so longer bonds may be left out.", "The remaining notes are on the crystal's structure and ground state.", "The gap in r²SCAN is typically 20 to 30% too narrow, by our tests."], "caution": "Some of these results are doubtful; see the notes after them.", "values": {"stable_charges": null, "transition_levels": null, "formation_energy_with_fermi_level_at_valence_band_top_eV": null, "formation_energy_with_fermi_level_in_mid_gap_eV": null}, "structure": {"origin_choice": 2, "cell": {"a": 11.868, "c": 10.301}, "sites": [["Al", "16f", 0.1229, 0, 0], ["Sn", "8e", 0, 0.25, 0.1565], ["B", "16h", 0, 0.0851, 0.7761], ["O", "16h", 0, 0.0138, 0.8801], ["O", "32i", 0.0957, 0.1276, 0.72], ["F", "16g", 0.2294, 0.4794, 0.875]], "relaxed_in": "r²SCAN", "starting_structure": "a measured one from the Crystallography Open Database"}, "ground_state": {"method": "r²SCAN", "program": "our DFT code", "energy_above_hull_meV_per_atom": 0, "magnetic_order": "none"}, "notes_on_the_results": {"notes": ["The defect's levels aren't settled, since at a charge of −2 and −3 the whole cell rearranged. Started from the same rearrangement, the perfect supercell gains nothing that matters in PBEsol, so the rearrangement is the defect's own, and reaches too far for this cell.", "The study goes on without counting those runs of the defect, so none of the numbers below is settled. That leaves no calculated state at a charge of −2 and −3, though one there may be stable. It may lie far lower, so any formation energy below may be far too high, and any charge beyond those that were calculated is a guess. As the Fermi level rises through the gap, the defect's charge goes from +1 to 0, then −1. (+1/0) lies 0.41 eV above the valence-band top and 4.92 eV below the conduction-band bottom. (0/−1) lies 4.82 eV above the valence-band top and 0.51 eV below the conduction-band bottom.", "At a charge of +1, with two unpaired electrons and 84% of the atoms' spin on one Cr, it has 4 O at 1.86 to 1.91 Å and 2 F at 1.90 Å, where Al had 2 F at 1.82 Å and 4 O at 1.86 to 1.92 Å. At a charge of 0, with three unpaired electrons and 97% of the atoms' spin on one Cr, it has 4 O at 1.92 to 1.98 Å and 2 F at 1.93 Å, where Al had 2 F at 1.82 Å and 4 O at 1.86 to 1.92 Å. At a charge of −1, with four unpaired electrons and 95% of the atoms' spin on one Cr, it has 4 O at 1.94 to 2.15 Å and 2 F at 2.05 Å, where Al had 2 F at 1.82 Å and 4 O at 1.86 to 1.92 Å.", "Formation energy, not settled: 0.29 eV with the Fermi level in mid-gap (−0.11 eV at the valence-band top and −0.21 eV at the conduction-band bottom), under the conditions of growth that favour the defect most, with chemical potentials, counted from the elements at 0 K, of −2.18 eV for Cr and −4.61 eV for Al, in equilibrium with solid AlF₃ from the Materials Project, solid Sn₃B₄O₉ from OQMD, solid CrBO₃ from the Materials Project and solid CrSnO(BO₃) (structure by analogy). Where the energy is below zero, the defect would form until it had moved the Fermi level.", "At a charge of −1 the defect can capture a hole from the valence-band top, which frees 4.82 eV. Its luminescence isn't settled, since its levels aren't, so these numbers are only for information. The atoms then move, by 2.3 amu^½ Å in mass-weighted distance, and give 1.36 eV to phonons, so the emission peaks at 3.46 eV. Of that relaxation, 0.45 eV is the correction for the cell's size, mostly for the ions' polarisation beyond it. The motion and its forces are only those within the cell. By the forces that set off that motion, the phonons' mean energy is 76 meV, and so the Huang–Rhys factor is 18. That makes the band 0.76 eV wide at half its height in the cold, and 0.80 eV at 300 K. The two states' parabolas cross 2.2 eV up, which is the classical barrier to capture without light. Any error in HSE06's gap passes into these energies.", "At a charge of −3 at least one starting structure didn't settle, or rearranged the whole cell, and is left out. Where Cr has a partly filled d or f shell, its levels are less sure, since r²SCAN misplaces such a shell.", "These further numbers aren't settled. A state at a charge of −2 isn't counted, since the whole cell rearranged. If it is counted, then by r²SCAN's own states, at +3, +2, +1, 0, −1 and −2, (−1/−2) lies 0.42 eV below the conduction-band bottom."]}, "run_times": {"this_property": ["Our DFT code, r²SCAN single point (52 atoms, 3×3×3 k-mesh): 24 s on 4 vCPUs (AMD EPYC).", "Our DFT code, HSE06 single point (52 atoms, 2×2×2 k-mesh): 1.7 min on 16 vCPUs (AMD EPYC).", "Our DFT code, r²SCAN single point with band energies (52 atoms, 3×3×3 k-mesh, bands at 4 k-points): 11 s on 16 vCPUs (AMD EPYC).", "Our DFT code, r²SCAN DFPT Γ-point phonons, permittivity and Born charges with their ground state (52 atoms, 3×3×3 k-mesh, further k-points of its own for the field's response): 2.6 min on 16 vCPUs (AMD EPYC).", "pydefect, finite-size charge corrections, 40 runs: 2 to 4 s each on 4 vCPUs, summing to 92 s.", "Its runs, timed or not, include those on the perfect crystal, and any on an element, but not those behind its hull of competing phases."]}}